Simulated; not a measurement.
{"formula": "Tl6SeS2", "space_group": "P31m", "property": "band gap", "method": {"name": "HSE06, without phonons or spin–orbit coupling, but for the values that name the coupling", "program": "dft", "known_error": "In our tests on 56 compounds of Tl, Pb or Bi, HSE06 without spin–orbit coupling missed the measured gap by 0.5 eV on average, and was usually too wide."}, "notes": ["HSE06's band edges were sought on its k-mesh, at points where the ground state's bands lie at or near their edges, and where its own levels pointed to a narrower gap. So a place that symmetry doesn't fix is usually taken from those bands, and is only rough.", "The change that spin–orbit coupling makes to the gap is from HSE06 made self-consistent with it.", "In our tests on 16 gaps under 4 eV, HSE06 with the coupling was 0.2 eV narrower than measured on average, and it can be 1 eV narrower in an ionic crystal.", "Coordinates of k are in the reciprocal axes of the conventional cell."], "caution": "The crystal's structure or ground state is in some doubt; see the notes after the results.", "values": {"band_gap_eV": 1.45, "gap_type": "indirect", "valence_top_at": "near k = (0.67, −0.33, 0.33)", "conduction_bottom_at": "near k = (0.57, −0.15, 0.15)", "least_direct_gap_eV": 1.58, "least_direct_gap_at": "L", "band_gap_with_spin_orbit_eV": 1.24, "least_direct_gap_with_spin_orbit_eV": 1.39}, "structure": {"cell": {"a": 7.103, "c": 6.068}, "sites": [["Tl", "3c", 0.2884, 0, 0], ["Tl", "3c", 0.6056, 0, 0.451], ["Se", "1a", 0, 0, 0.6058], ["S", "2b", "1/3", "2/3", 0.7739]], "relaxed_in": "r²SCAN+rVV10", "starting_structure": "a calculated one, made by putting other elements into a structure from the Materials Project or the Crystallography Open Database and relaxing it with the learned potential PET-OMat"}, "ground_state": {"method": "r²SCAN+rVV10", "program": "dft", "energy_above_hull_meV_per_atom": 0, "band_gap_eV": 1.24, "band_gap_with_spin_orbit_eV": 1.08, "magnetic_order": "none"}, "notes_on_the_results": {"notes": ["At their nearest, the two edges' k-points lie 0.25 Å⁻¹ apart.", "The remaining notes are on the crystal's structure and ground state.", "The crystal's relaxation moved far from the starting structure."]}, "run_times": {"this_property": ["HSE06 single point with band energies, 2 runs (9 atoms): 18 s (3×3×3 k-mesh, bands at 4 k-points) and 46 s (80 k-points, bands at 6 k-points) on 16 vCPUs.", "HSE06+SOC single point with band energies (9 atoms, 3×3×3 k-mesh, bands at 4 k-points): 4.2 min on 16 vCPUs (Intel Xeon).", "Together these used 85 vCPU-minutes."]}}